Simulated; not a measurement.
{"formula": "Cs2Pd3S4", "space_group": "P6_3/mmc", "property": "band gap", "method": {"name": "HSE06, without phonons or spin–orbit coupling, but for the values that name the coupling", "program": "dft", "known_error": "In our tests on nine compounds of Pd, Pt or Ir without moments, none an oxide, fluoride or chloride, HSE06 missed the measured gap by 0.3 eV on average, either way."}, "notes": ["HSE06's band edges were sought on its k-mesh, at points where the ground state's bands lie at or near their edges, and where its own levels pointed to a narrower gap. So a place that symmetry doesn't fix is usually taken from those bands, and is only rough.", "Coordinates of k are in the reciprocal axes of the conventional cell."], "values": {"band_gap_eV": 2.36, "gap_type": "indirect", "valence_top_at": "K", "conduction_bottom_at": "near k = (0.24, 0.14, 0)", "least_direct_gap_eV": 2.53, "least_direct_gap_at": "near k = (0.24, 0.14, 0)", "band_gap_with_spin_orbit_eV": 2.33}, "structure": {"cell": {"a": 6.195, "c": 14.728}, "sites": [["Cs", "4f", "1/3", "2/3", 0.0947], ["Pd", "6h", 0.8337, 0.6674, 0.25], ["S", "4e", 0, 0, 0.1462], ["S", "4f", "1/3", "2/3", 0.6459]], "relaxed_in": "r²SCAN+rVV10", "starting_structure": "a guess, made by putting other elements into another crystal's structure, and relaxing or resizing it with learned potentials"}, "ground_state": {"method": "r²SCAN+rVV10", "program": "dft", "energy_above_hull_meV_per_atom": 10, "band_gap_eV": 1.58, "magnetic_order": "none"}, "notes_on_the_results": {"notes": ["At their nearest, the two edges' k-points lie 0.30 Å⁻¹ apart.", "The gap with spin–orbit coupling is HSE06's, less the 0.03 eV that the coupling takes from the gap in r²SCAN on this structure.", "The remaining notes are on the crystal's structure and ground state.", "The crystal lies 10 meV per atom above another structure of this formula, one from the Materials Project in space group Fmmm."]}, "run_times": {"this_property": ["HSE06 single point with band energies (18 atoms, 32 k-points, bands at 4 k-points): 59 s on 16 vCPUs (Intel Xeon).", "r²SCAN single point, 2 runs (18 atoms): 12 s (32 k-points) and 18 s (108 k-points) on 4 vCPUs (Intel Xeon).", "r²SCAN single point with band energies, 2 runs (18 atoms, 32 k-points): 13 s (bands at 27 k-points) and 14 s (bands at 41 k-points) on 16 vCPUs (Intel Xeon).", "r²SCAN+SOC single point with band energies (18 atoms, 32 k-points, with a search for the band edges over many further k-points): 21 s on 16 vCPUs (Intel Xeon).", "Together these used 31 vCPU-minutes.", "Of these, the runs added for a study of the band edges with spin–orbit coupling (methods run: r²SCAN, r²SCAN+SOC) used 15 vCPU-minutes.", "A calculation may also rest on runs that weren't added for it."]}}